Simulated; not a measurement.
{"formula": "CuScTeO6", "space_group": "P4_2nm", "property": "magnetic ground state among collinear orders", "method": {"name": "r²SCAN", "program": "dft", "known_error": "On insulators without a U in our tests, it told rightly whether a magnet has a net moment or is an antiferromagnet in 124 of 135, missed measured ordered moments by 0.4 μB on average, and gave an order to 9 of 22 that really have none. Its competing phases and elements may have used any of our builds. Put on one zero, their energies agreed within 0.13 meV per atom in nine of ten, but about one magnetic run in fifty ended in another state."}, "notes": ["The moments are spins alone, and a site's is that within a sphere whose radius is about 0.4 of its atom's shortest bond.", "A label such as O1 counts that element's sites, in the structure's order.", "The values with spin–orbit coupling rest on a further run, with no atom moved and the spins started along c. All the others leave it out."], "caution": "Some of these results are doubtful; see the notes after them.", "structure": {"cell": {"a": 4.656, "c": 9.206}, "sites": [["Cu", "2a", 0, 0, 0], ["Sc", "2a", 0, 0, 0.3285], ["Te", "2a", 0, 0, 0.665], ["O", "4c", 0.1846, 0.1846, 0.8277], ["O", "4c", 0.196, 0.196, 0.5097], ["O", "4c", 0.2061, 0.2061, 0.1616]], "relaxed_in": "r²SCAN", "starting_structure": "a calculated one from the Alexandria database"}, "values": {"magnetic_order": "antiferromagnetic", "kind_of_order_is_decided_in_this_method": true, "net_moment_μB_per_formula_unit": 0.0, "site_moments_μB": {"Cu": [1.03, -1.03], "O1": [0.14, -0.14], "O2": [0.09, -0.09], "O3": [0.12, -0.12]}, "with_spin_orbit": {"sizes_of_spin_moments_μB": {"Cu": 1.03}}, "without_it_on_the_same_k_points": {"sizes_of_spin_moments_μB": {"Cu": 1.03}}, "list_of_orders": [{"order": "the ground state's order (spins opposed in half of the Cu–Cu pairs at 4.66 Å and half at 5.66 Å)", "energy_meV_per_magnetic_atom": -33}, {"order": "parallel spins", "energy_meV_per_magnetic_atom": 0}, {"order": "spins opposed in all of the Cu–Cu pairs at 4.66 Å and half at 5.66 Å", "energy_meV_per_magnetic_atom": 6.0}, {"order": "spins opposed in none of the Cu–Cu pairs at 4.66 Å and half at 5.66 Å", "energy_meV_per_magnetic_atom": 6.6}]}, "ground_state": {"method": "r²SCAN", "program": "dft", "energy_above_hull_meV_per_atom": 54}, "notes_on_the_results": {"notes": ["By their coarse meshes of k-points, the list's energies can be several meV off.", "Spins are opposed in half of the Cu–Cu pairs at 4.66 Å and in half at 5.66 Å. The spins form (100) layers 2.3 Å apart, two up and two down.", "This is the lowest state found from eight collinear starts. The list's distances and energies, per Cu, are from rougher runs with fewer k-points, on the structure relaxed from parallel spins. With the two compared states relaxed and with the full k-points, this state lies 33 meV per Cu below parallel spins. The list leaves out further states, from +13.3 up.", "Without a U, the gap in r²SCAN of a compound with moments on an open d shell can be several times too narrow."]}}